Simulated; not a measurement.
{"material": "amorphous SiO₂/largely crystalline HfO₂ with an oxide layer of 50% Tl and 50% Y", "family": "dipole layers between amorphous silica and largely crystalline hafnia", "design": {"dopant": "Y", "codopant": "Tl", "share": 50}, "added_cations_1e14_per_cm2": {"Tl": 3.63, "Y": 3.63}, "method": "Learned potentials made this structure. NEP89 quenched the two films, and PET-MAD relaxed them, and then, with every mass set to 25 u, melted the middle of the stack at 5000 K, held it at 3200 K for 4.5 ps, cooled it to 1400 K in 9 ps and then to 100 K, and relaxed it. r²SCAN at 500 eV (PAW, Γ point, dipole correction) then relaxed it for up to 12 steps, towards 0.12 eV/Å. Atoms tagged 0 stayed where the potentials put them, and those tagged 2 moved as one body. The undoped stacks' and crystalline oxides' values were calculated beforehand in the DFT code, with the same PAW files. A threshold shift is the vacuum step of a blank, which is the same stack with a layer of HfO₂, less this stack's.", "check_against_measurements": "This method missed its check: for six elements, differences between mean shifts were 0.32 V off, where 0.25 was allowed and predicting no change gives 0.44. That supports a large change's direction, and not its size. The other quantities are unchecked. No measured shift was compared for Tl. Measured with Y alone, in other stacks: −0.14 V for 0.1 nm of its oxide, and −0.22 V for 0.7 nm (Zheng et al., IEEE Transactions on Electron Devices, 2022).", "limits": "There is no silicon channel, gate metal or fixed charge, and the layer was put at the interface by hand. The potentials have no explicit long-range electrostatics. PET-MAD's energies favour large dipoles more than r²SCAN's do, so it probably exaggerates differences between layers. The slab's free faces can set its gap. The melt's height is fixed by an assumed volume for each oxide, which the added thickness mostly repeats.", "note": "This is one small glass. Its step scatters from glass to glass by 0.6 to 1.2 V, depending on the layer, so only the mean of many is a prediction. A state's shares are as the DFT code divides it among the atoms, and another division would give other shares.", "zero_of_the_shifts": "The blank only adds HfO₂ to HfO₂, which should shift nothing, yet its vacuum step lies 0.26 ± 0.05 V from that of the stack with no layer, for an unknown cause. So the zero of these shifts is unsure by about that much, and those from the blank were mostly more negative than the measured ones.", "threshold_shift_of_all_cells_V": {"mean": -0.823, "standard_error": 0.08, "cells": 124, "mean_from_the_stack_with_no_layer": -0.56}, "r2SCAN": {"vacuum_step_hafnia_less_silica_eV": -1.145, "slab_gap_eV": 3.298, "highest_filled_state_shares": {"O": 0.72, "Si": 0.03, "Hf": 0.0, "Tl": 0.24, "Y": 0.01}, "lowest_empty_state_shares": {"O": 0.39, "Si": 0.02, "Hf": 0.07, "Tl": 0.45, "Y": 0.06}, "threshold_shift_V": -0.477, "largest_force_left_eV_per_angstrom": 0.186, "dopants": {"Tl": {"effective_coordination_number": 5.39, "oxygen_bond_angstrom": 2.812, "share_of_its_oxygens_on_Si": 0.73, "share_of_its_oxygens_on_Hf": 0.41}, "Y": {"effective_coordination_number": 5.16, "oxygen_bond_angstrom": 2.264, "share_of_its_oxygens_on_Si": 0.31, "share_of_its_oxygens_on_Hf": 0.69}}, "Si_O_Si_bridges": 43, "oxygens_on_one_Si": 10, "O_O_bonds": 0}, "structure_from_the_learned_potentials": {"cell_angstrom": [10.5, 10.5, 29.0], "elements": "O Si O Si O O O Si Si Si Si O O O O O O O Si O O O O O O O O Si Si O O O Si Si Si Si O O O O O Si O Si Si O O Si O O O Si Si Si O O Si O O O O O O O O O O Si Si O O Si O O O O Hf O Hf O Hf O O O O O O O Hf O O O O Hf O Hf Hf Hf Hf Hf O O O O O O O O Hf Hf O O O O O O O O Hf Hf O O Hf O Hf O O Hf O Hf O Hf O O Hf O Hf O Hf Hf O Hf O O O O Tl Y Y O Tl Tl O O Y O Tl O Y O", "tags": "1110001101110111100011001101110100101100111100011110000000010000010000011221121111111212211212212211222212111121112221121222222221121121221211221111111111111111", "positions_angstrom": [[2.216, 7.772, 11.042], [1.547, 6.299, 17.999], [6.851, 2.109, 10.218], [8.991, 2.382, 6.342], [5.299, 9.043, 7.241], [9.316, 6.219, 5.256], [8.615, 9.915, 14.459], [7.011, 2.144, 11.84], [4.609, 7.704, 7.824], [2.312, 3.194, 11.122], [4.909, 4.5, 12.431], [0.915, 2.742, 11.789], [9.418, 9.768, 7.603], [0.68, 9.046, 12.328], [6.883, 5.607, 9.56], [0.388, 6.415, 12.34], [4.298, 5.175, 9.486], [3.86, 3.095, 8.129], [1.38, 1.75, 6.701], [6.755, 5.609, 5.248], [0.68, 7.75, 18.174], [4.959, 7.601, 9.444], [10.026, 8.776, 5.255], [5.055, 3.831, 5.989], [5.289, 5.936, 11.649], [8.621, 2.101, 12.137], [8.08, 2.36, 7.695], [1.506, 7.561, 12.557], [9.442, 5.753, 11.875], [8.232, 6.517, 12.597], [10.437, 7.407, 7.453], [8.944, 0.628, 9.745], [5.292, 5.45, 5.922], [2.692, 6.386, 6.273], [2.645, 0.89, 9.374], [8.342, 5.941, 8.881], [2.476, 7.493, 13.792], [9.344, 5.623, 10.181], [0.071, 2.704, 6.614], [8.96, 0.892, 5.637], [2.021, 4.111, 9.799], [10.009, 2.763, 12.667], [6.146, 3.482, 12.219], [1.132, 8.979, 10.734], [9.948, 10.167, 6.105], [8.339, 5.241, 7.441], [8.464, 3.611, 5.422], [7.748, 1.359, 9.028], [3.09, 1.869, 10.577], [1.788, 10.257, 10.111], [4.985, 4.983, 13.961], [4.161, 2.634, 6.607], [5.199, 0.071, 7.756], [8.218, 5.172, 5.822], [0.951, 0.298, 6.102], [2.693, 2.35, 5.935], [10.4, 7.28, 5.822], [2.547, 5.174, 7.366], [3.906, 0.121, 8.734], [10.377, 8.516, 9.845], [8.208, 7.57, 8.722], [5.4, 6.366, 7.289], [3.919, 6.022, 5.238], [6.625, 0.3, 8.463], [1.715, 1.569, 8.264], [3.415, 3.942, 12.076], [4.995, 1.237, 6.63], [9.597, 8.398, 8.453], [3.162, 4.442, 8.693], [3.12, 7.67, 7.167], [1.366, 6.71, 5.421], [5.451, 6.122, 10.028], [2.705, 6.2, 19.188], [1.784, 9.823, 23.757], [1.785, 6.325, 23.762], [6.434, 0.934, 12.794], [3.96, 4.636, 19.719], [1.782, 2.823, 23.758], [3.96, 1.455, 16.352], [0.059, 6.291, 20.242], [6.352, 2.909, 18.222], [5.195, 6.354, 20.146], [5.448, 2.94, 20.045], [5.138, 1.077, 18.168], [6.902, 10.232, 16.477], [4.189, 4.576, 21.748], [5.88, 8.518, 13.913], [9.439, 4.581, 21.747], [2.935, 8.074, 23.333], [5.384, 9.855, 20.096], [0.256, 9.825, 20.01], [9.442, 8.073, 21.748], [8.334, 9.573, 19.349], [2.931, 1.074, 23.33], [6.71, 1.076, 21.945], [1.635, 9.736, 18.079], [0.349, 9.823, 22.228], [5.6, 6.325, 22.232], [4.256, 8.16, 19.544], [6.651, 10.062, 18.389], [9.436, 1.08, 21.745], [1.464, 4.576, 21.943], [9.475, 9.827, 23.696], [9.473, 2.828, 23.698], [8.34, 6.674, 18.943], [9.477, 6.325, 23.704], [10.361, 2.073, 14.087], [7.713, 1.466, 18.689], [9.632, 8.01, 19.645], [9.509, 4.721, 19.437], [6.714, 4.577, 21.942], [3.338, 8.541, 17.756], [10.152, 2.828, 19.905], [2.849, 9.813, 19.836], [4.185, 1.075, 21.748], [7.036, 6.325, 23.761], [4.226, 9.826, 23.706], [0.433, 5.081, 18.057], [6.632, 10.218, 14.508], [8.181, 1.076, 23.33], [10.359, 0.486, 17.645], [4.226, 6.323, 23.701], [8.185, 8.074, 23.332], [1.469, 8.075, 21.942], [2.932, 4.573, 23.332], [7.033, 2.827, 23.759], [6.716, 8.074, 21.944], [5.596, 2.826, 22.232], [7.035, 9.824, 23.758], [9.517, 0.932, 19.422], [2.893, 2.966, 19.672], [5.597, 9.824, 22.233], [7.797, 6.33, 16.041], [5.98, 8.111, 18.295], [0.346, 2.826, 22.229], [5.202, 6.664, 16.075], [8.183, 4.576, 23.331], [1.46, 1.074, 21.941], [3.741, 1.137, 19.672], [0.348, 6.326, 22.232], [7.81, 4.294, 18.341], [6.69, 6.296, 17.663], [4.191, 8.081, 21.751], [4.223, 2.825, 23.7], [1.57, 9.591, 15.998], [9.593, 4.33, 12.659], [4.611, 9.425, 11.704], [3.559, 8.299, 15.581], [6.63, 6.542, 14.178], [5.486, 2.827, 16.358], [9.91, 7.334, 15.268], [0.625, 4.139, 15.517], [2.656, 0.972, 17.846], [2.328, 6.153, 16.573], [4.097, 4.725, 15.958], [5.152, 4.75, 18.025], [8.284, 9.579, 11.458], [4.463, 10.452, 15.18], [10.324, 0.301, 15.369], [2.843, 2.92, 15.67]]}, "structure_after_r2SCAN": {"cell_angstrom": [10.5, 10.5, 29.0], "elements": "O Si O Si O O O Si Si Si Si O O O O O O O Si O O O O O O O O Si Si O O O Si Si Si Si O O O O O Si O Si Si O O Si O O O Si Si Si O O Si O O O O O O O O O O Si Si O O Si O O O O Hf O Hf O Hf O O O O O O O Hf O O O O Hf O Hf Hf Hf Hf Hf O O O O O O O O Hf Hf O O O O O O O O Hf Hf O O Hf O Hf O O Hf O Hf O Hf O O Hf O Hf O Hf Hf O Hf O O O O Tl Y Y O Tl Tl O O Y O Tl O Y O", "tags": "1110001101110111100011001101110100101100111100011110000000010000010000011221121111111212211212212211222212111121112221121222222221121121221211221111111111111111", "positions_angstrom": [[2.236, 7.793, 10.874], [1.278, 7.019, 17.644], [6.789, 2.28, 10.043], [8.991, 2.382, 6.342], [5.299, 9.043, 7.241], [9.316, 6.219, 5.256], [8.33, 9.81, 13.939], [6.99, 2.376, 11.642], [4.609, 7.704, 7.824], [2.295, 3.281, 11.134], [4.896, 4.68, 12.363], [0.887, 2.91, 11.821], [9.418, 9.768, 7.603], [0.764, 9.003, 12.3], [6.881, 5.618, 9.548], [0.479, 6.391, 12.18], [4.311, 5.182, 9.467], [3.86, 3.095, 8.129], [1.38, 1.75, 6.701], [6.755, 5.609, 5.248], [0.45, 8.486, 17.805], [4.96, 7.636, 9.42], [10.026, 8.776, 5.255], [5.055, 3.831, 5.989], [5.265, 6.118, 11.585], [8.587, 2.38, 11.904], [8.08, 2.36, 7.695], [1.6, 7.522, 12.413], [9.46, 5.848, 11.828], [8.292, 6.73, 12.485], [10.437, 7.407, 7.453], [8.886, 0.674, 9.772], [5.292, 5.45, 5.922], [2.692, 6.386, 6.273], [2.65, 0.924, 9.384], [8.342, 5.941, 8.881], [2.637, 7.431, 13.594], [9.353, 5.614, 10.154], [0.071, 2.704, 6.614], [8.96, 0.892, 5.637], [2.006, 4.151, 9.782], [9.933, 2.938, 12.611], [6.132, 3.692, 12.072], [1.131, 9.008, 10.696], [9.948, 10.167, 6.105], [8.339, 5.241, 7.441], [8.464, 3.611, 5.422], [7.723, 1.396, 9.002], [3.048, 1.928, 10.591], [1.757, 10.314, 10.107], [5.027, 5.246, 13.848], [4.161, 2.634, 6.607], [5.199, 0.071, 7.756], [8.218, 5.172, 5.822], [0.951, 0.298, 6.102], [2.693, 2.35, 5.935], [10.4, 7.28, 5.822], [2.547, 5.174, 7.366], [3.906, 0.121, 8.734], [10.349, 8.553, 9.848], [8.208, 7.57, 8.722], [5.4, 6.366, 7.289], [3.919, 6.022, 5.238], [6.625, 0.3, 8.463], [1.715, 1.569, 8.264], [3.418, 4.064, 12.042], [4.995, 1.237, 6.63], [9.597, 8.398, 8.453], [3.162, 4.442, 8.693], [3.12, 7.67, 7.167], [1.366, 6.71, 5.421], [5.452, 6.162, 9.973], [2.39, 6.834, 18.846], [1.58, 10.588, 23.336], [1.581, 7.091, 23.34], [6.387, 1.159, 12.552], [3.691, 5.356, 19.312], [1.578, 3.588, 23.336], [3.848, 2.077, 15.929], [-0.173, 7.051, 19.838], [6.131, 3.62, 17.829], [5.022, 7.107, 19.662], [5.195, 3.598, 19.646], [4.999, 1.723, 17.727], [7.256, 10.964, 16.066], [3.985, 5.341, 21.326], [5.559, 8.888, 13.671], [9.234, 5.346, 21.325], [2.73, 8.839, 22.911], [5.247, 10.623, 19.683], [0.078, 10.57, 19.623], [9.238, 8.838, 21.327], [8.123, 10.365, 19.05], [2.727, 1.839, 22.908], [6.505, 1.841, 21.523], [1.463, 10.429, 17.705], [0.144, 10.589, 21.806], [5.395, 7.09, 21.81], [4.137, 8.956, 19.147], [6.554, 10.808, 17.929], [9.231, 1.845, 21.324], [1.26, 5.341, 21.522], [9.271, 10.593, 23.274], [9.269, 3.593, 23.276], [8.1, 7.449, 18.578], [9.272, 7.09, 23.282], [10.114, 2.141, 13.993], [7.552, 2.235, 18.276], [9.41, 8.766, 19.242], [9.233, 5.504, 19.071], [6.509, 5.342, 21.52], [3.134, 9.181, 17.421], [9.94, 3.599, 19.477], [2.695, 10.567, 19.445], [3.981, 1.84, 21.326], [6.832, 7.09, 23.339], [4.022, 10.591, 23.284], [0.092, 5.874, 17.64], [6.485, 10.534, 14.224], [7.976, 1.841, 22.908], [10.171, 1.112, 17.292], [4.022, 7.088, 23.279], [7.981, 8.84, 22.91], [1.264, 8.84, 21.52], [2.727, 5.338, 22.91], [6.828, 3.592, 23.337], [6.512, 8.839, 21.522], [5.391, 3.592, 21.81], [6.83, 10.589, 23.337], [9.324, 1.683, 19.05], [2.666, 3.675, 19.181], [5.392, 10.589, 21.811], [7.558, 6.877, 15.78], [5.806, 8.914, 17.812], [0.142, 3.591, 21.807], [4.976, 7.248, 15.778], [7.979, 5.341, 22.91], [1.256, 1.84, 21.519], [3.596, 1.875, 19.245], [0.144, 7.091, 21.81], [7.494, 5.074, 18.057], [6.395, 6.966, 17.362], [3.987, 8.846, 21.329], [4.018, 3.59, 23.278], [1.321, 10.089, 15.653], [9.532, 4.499, 12.745], [4.492, 9.583, 11.49], [3.355, 8.816, 15.272], [6.49, 6.971, 13.906], [5.304, 3.483, 15.989], [9.837, 7.249, 14.965], [0.395, 3.599, 16.1], [2.507, 1.646, 17.398], [2.087, 6.852, 16.251], [3.748, 5.386, 15.592], [4.849, 5.393, 17.643], [7.966, 9.484, 11.225], [4.461, 10.94, 14.989], [9.804, 0.371, 15.15], [2.684, 3.498, 15.238]]}, "run_times": ["melt and quench of 2 cells with the learned potential PET-MAD, 64 runs (160 atoms): 2,143 to 5,660 s each on 4 vCPUs (AMD EPYC, Intel Xeon).", "r²SCAN relaxation, 124 runs (160 atoms): 97 to 1,588 s each on 16 vCPUs (AMD EPYC, Intel Xeon).", "HSE06 single point, 4 runs (160 atoms): 531 to 1,010 s each on 16 vCPUs (AMD EPYC, Intel Xeon)."]}